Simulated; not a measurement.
{"formula": "Cu2CoSnS4", "space_group": "I-42m", "property": "relaxed structure and ground state", "method": {"name": "revPBE+D3", "program": "dft", "in_general": "The crystal is relaxed with density functional theory in a plane-wave PAW code, using revPBE+D3, with spin. That is revPBE, a GGA functional, with the D3(BJ) correction for dispersion forces. DFT starts from a learned potential's guess (PET-MAD or PET-OMat) where that lies near the starting structure, and from the starting structure too where the guess goes far. A few collinear magnetic orders are tried wherever a moment survives, and the relaxation keeps the starting symmetry unless such an order lowers it. All this is at 0 K, for perfectly ordered crystals, without zero-point energy, spin–orbit coupling or a Hubbard U."}, "caution": "Some of these results are doubtful; see the notes after them.", "structure": {"cell": {"a": 5.317, "c": 10.507}, "sites": [["Cu", "4d", 0, 0.5, 0.25], ["Co", "2a", 0, 0, 0], ["Sn", "2b", 0, 0, 0.5], ["S", "8i", 0.2305, 0.2305, 0.1317]], "relaxed_in": "revPBE+D3", "starting_structure": "a measured one from the Crystallography Open Database", "before_relaxation": {"space_group": "I-42m", "cell": {"a": 5.396, "c": 10.789}, "sites": [["Cu", "4d", 0, 0.5, 0.25], ["Co", "2a", 0, 0, 0], ["Sn", "2b", 0, 0, 0.5], ["S", "8i", 0.2421, 0.2421, 0.1332]]}}, "values": {"volume_Å3_per_atom": 18.57, "density_g_per_cm3": 4.84, "formation_energy_eV_per_atom": -0.315, "band_gap_eV": 0.14, "least_direct_gap_eV": 0.18, "magnetic_order": "antiferromagnetic", "net_spin_moment_μB_per_formula_unit": 0.0, "largest_atomic_spin_moment_μB": 1.88}, "measured": ["Measured at an unlisted temperature: a = 5.396 Å and c = 10.789 Å (Gulay et al., Journal of Alloys and Compounds 377, 306, 2004; COD 1533607). The relaxed volume is 5.4% smaller. In the measured cell, the relaxed fractional coordinates put every atom within 0.09 Å of its measured place. One Co atom's 4 nearest S in the measured crystal lie at a mean of 2.34 Å, and in the relaxed one the same atoms lie at a mean of 2.22 Å. Either the calculation or the measurement may be at fault, since published coordinates are often much less sure than the cell."], "notes_on_the_results": {"notes": ["Relaxed Cu₂CoSnS₄: space group I-42m, 8 atoms in the primitive cell, 18.57 Å³ per atom, 4.84 g/cm³", "Neighbours: Cu has 4 S at 2.26 Å [CuS₄ tetrahedron]. Co has 4 S at 2.22 Å [CoS₄ tetrahedron, angles 103 to 113°]. Sn has 4 S at 2.45 Å [SnS₄ tetrahedron]. S has 1 Co at 2.22 Å, 2 Cu at 2.26 Å and 1 Sn at 2.45 Å. The shortest Cu–Co distance is 3.74 Å, Cu–Sn 3.74 Å, Cu–Cu 3.76 Å and Co–Sn 3.76 Å.", "Formation energy: −0.315 eV per atom, from fcc Cu (space group Fm-3m), ferromagnetic hcp Co (space group P6_3/mmc), white Sn (space group I4_1/amd; revPBE+D3 puts this form 96 meV per atom lower than grey Sn) and orthorhombic S₈ (space group Fddd).", "D3's coefficients for Co aren't steady in this crystal. As its lengths go from 85% to 102%, their change moves D3's energy by 28 meV per atom, by the program s-dftd3. In our tests of HSE06+D3, crystals in which it moved by over 8 meV per atom typically came out 2% larger in volume than in r²SCAN+rVV10, and others 3% smaller. So this cell and its energy may be false.", "Magnetism: antiferromagnetic, with no net moment. Spins are opposed in half of the Co–Co pairs at 5.32 Å and in half at 6.46 Å. The spins form alternating (101) layers, 4.7 Å apart. The moments within atomic spheres, whose radii are about 0.4 of each atom's shortest bond and so grow with it, are Cu ±0.04, Co ±1.88, S ±0.05 μB.", "This is the lowest state found from five collinear starts. On the structure relaxed from parallel spins, rougher runs with fewer k-points give the states these energies in meV per Co, by the share of Co–Co pairs that are opposed: this order (half at 5.34 Å and half at 6.46 Å), −66; none at 5.34 Å and all at 6.46 Å, −56; all at 5.34 Å and half at 6.46 Å, −43; parallel, 0. With each relaxed and with the full k-points, this state lies 69 meV per Co below parallel spins. The list leaves out the state without moments, which lies at +504.", "By our own fit to the orders' energies, the couplings compete. So a non-collinear order, which this search leaves out, is likely to be lower.", "This order shifts atoms by up to 0.02 Å, which is averaged out in the structure above.", "Band gap (revPBE+D3): 0.14 eV, indirect. The least direct gap is 0.18 eV. That is in the zone of the magnetic cell, which is twice as large as the crystal's primitive cell and folds its bands."], "on_the_method": {"caveats": ["D3's coefficients for Co aren't steady in this crystal. As its lengths go from 85% to 102%, their change moves D3's energy by 28 meV per atom, by the program s-dftd3. In our tests of HSE06+D3, crystals in which it moved by over 8 meV per atom typically came out 2% larger in volume than in r²SCAN+rVV10, and others 3% smaller. So this cell and its energy may be false.", "D3's coefficients change steeply with this crystal's size, which may have given it a false cell, energy, modulus or magnetic order."]}}, "run_times": {"this_calculation": ["revPBE+D3 single point, 8 runs: from 5 s (8 atoms, 75 k-points, spin-polarised) to 48 s (16 atoms, 128 k-points, spin-polarised, light settings) on 4 vCPUs, summing to 2.7 min.", "revPBE+D3 single point, 4 runs (16 atoms, spin-polarised): from 11 s (128 k-points, light settings) to 20 s (300 k-points) on 16 vCPUs, summing to 62 s.", "revPBE+D3 relaxation (8 atoms, 245 k-points, spin-polarised, 5 steps): 28 s on 4 vCPUs (AMD EPYC).", "revPBE+D3 relaxation, 2 runs (16 atoms, spin-polarised, 5 steps): 13 s (64 k-points) and 26 s (128 k-points) on 16 vCPUs (AMD EPYC).", "revPBE+D3 single point with band energies, 3 runs (16 atoms, 300 k-points, spin-polarised): from 43 s (bands at 15 k-points) to 59 s (bands at 142 k-points) on 16 vCPUs, summing to 2.5 min.", "s-dftd3, D3 dispersion energies at several volumes (8 atoms): 2 s on 4 vCPUs (AMD EPYC).", "Together these used 81 vCPU-minutes."]}}